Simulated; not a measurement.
{"fragment": "CH3CH2OH", "formula": "C2H6O", "covered_by": "(CH3)3CN*, 5 in the cell, or 2.9 a nm²", "face": "Mo(110)", "about": "Part of a network of reactions for the thermal atomic layer deposition of Mo on itself. The slab was cut from the crystal at rev-vdW-DF2's lattice (a = 3.149 Å), and is 6.7 Å thick, with its lowest 50% of atoms held. In rev-vdW-DF2's tests of this slab with Cl, CO and an adatom, a finer k-mesh than the energies' moved an energy of adsorption by up to 0.03 eV (1.5%), a wider cell (where the site was the same) by 0.02 eV (0.8%), and more held layers by 0.02 eV (0.9%), where the percentages are of those energies' mean size. ", "method": "Plane-wave PAW DFT in our DFT code. rev-vdW-DF2 made the structures and vibrations, from starts that learned potentials proposed, and r²SCAN+rVV10, optB88-vdW and RPBE are single points on those structures. optB88-vdW is close kin to rev-vdW-DF2, so their agreement shows little. RPBE has no dispersion, so it binds large fragments too weakly, to the slab and to each other. A star marks what is adsorbed. Energies are electronic, with no zero-point energy unless they say so. PET-MAD ran with D3 dispersion. The slab is Mo100, with its lowest 50 atoms held, in a cell of 1.75 nm² by 25 Å, with a dipole correction. Its k-mesh is 2×2 shifted for structures and 3×3 for energies, which are extrapolated from a Gaussian smearing of 0.2 eV. Each energy had a search for lower electronic states. rev-vdW-DF2's also tested for a magnet, and the other methods have spin only where it found one. In a bond or a structure the slab's atoms are marked (s) and the layer's (l), and z is from the slab's highest atom under the layer alone. Atoms count as bonded within 1.22 times the sum of their covalent radii plus 0.1 Å, and hollows of different stacking aren't told apart. Wavenumbers are with the slab held still, so by the reduced mass the stretch of a bond to one of its atoms is too low, by up to about half where that atom is much the lighter. The layer is held still too, so the stretch of a heavy atom's bond to one of its light atoms can be several times too low. The layer's copies are spectators, and whatever the equation names is added to them. Every structure has that same count, which stay whole on the slab but are arranged anew, and its energy is taken against the layer alone, as its own search arranged it, which needn't be the lowest way. What is added can squeeze the spectators into the rest of a small cell, which can cost more than on a wide face at this coverage. Only a metal atom that is added, bare or in a complex, may bond to spectators, and not if one of its ligands is their like. Any other bond to one counts as another species, and so as another step. Whether such a layer would form, or last at a process's temperature, isn't tested here.", "the_layer_alone_in_rev-vdW-DF2": {"copies_by_their_bonds": {"N to 3 Mo": 5}}, "known_errors": ["Against 9 binding energies of H, O and small molecules on Ru, Rh and Ir, derived from measurements, the mean absolute error was 0.33 eV (29% of the mean size) in rev-vdW-DF2, 0.49 (43%) in r²SCAN+rVV10, 0.33 (29%) in optB88-vdW and 0.29 (25%) in RPBE. In rev-vdW-DF2, all of them were too strong. RPBE's error is mostly that of NH₃ and two alkanes, which it binds too weakly or not at all. In rev-vdW-DF2, 7 differences between them of over 0.2 eV (0.61 on average) were 25% off, and 100% had the right sign. So rev-vdW-DF2 missed our pass mark (0.2 eV and 25%, with differences under 50% off and 85% right in sign). Trends between faces are barely tested. No measured case had a halogen, a precursor or a large ligand, or was on Mo or a compound.", "That check is of clean faces. Among spectators only two values were checked, water's binding among O on Ru and CO's barrier to burning among O on Rh (with 0.44 of a layer, against the measured 0.5), and the mean absolute error was 0.18 eV (20% of the mean size) in rev-vdW-DF2, 0.33 (37%) in r²SCAN+rVV10, 0.18 (21%) in optB88-vdW and 0.27 (30%) in RPBE. These are too few for a pass.", "A lower arrangement may exist. A fragment that is no step's reactant has seldom had such a start.", "Of 161 random states and tops on covered faces, a search twice as long from another seed found one lower by over 0.1 eV for 29 (18%), by 1.12 eV at most, and only a higher one for 25. It found one for 1 of the 2 that had none.", "In 14 random cases with no spin in the narrower cells, VASP's r²SCAN+rVV10 gave the saddles' heights over their two ends within 0.008 eV of this program's on average (1.0% of their mean size), and 0.04 eV at worst."], "search": "The learned potential PET-MAD relaxed 73 starts, and then 32 changes to the lowest. Some were set aside, as it bonded to a spectator (5 starts). Another learned potential relaxed the lowest again. DFT relaxed 4 of the proposed structures.", "reaction": "CH3CH2OH(g) → CH3CH2OH*", "its_energy_eV": {"covered": {"rev-vdW-DF2": -0.62, "r²SCAN+rVV10": -0.76, "optB88-vdW": -0.72, "RPBE": 0.56, "range": "1.32 eV, 198% of their mean size (0.14 eV without RPBE)", "signs": "differ, but only by RPBE's"}, "clean": {"rev-vdW-DF2": -0.92, "r²SCAN+rVV10": -1.08, "optB88-vdW": -0.96, "RPBE": -0.14}}, "rise_from_the_clean_face_eV": {"rev-vdW-DF2": 0.3, "r²SCAN+rVV10": 0.32, "optB88-vdW": 0.24, "RPBE": 0.7, "range": "0.46 eV, 118% of their mean size (0.08 eV without RPBE)", "signs": "agree"}, "in_rev-vdW-DF2": {"bonded": "O to 1 Mo", "bonded_on_the_clean_face": "O to 2 Mo", "bonds_to_the_slab_Å": {"O8–Mo(s)": [2.33]}, "own_bonds_Å": {"C1–H2": 1.1, "C1–H3": 1.1, "C1–H4": 1.1, "C1–C5": 1.51, "C5–H6": 1.1, "C5–H7": 1.11, "C5–O8": 1.45, "O8–H9": 0.99}, "bader_charge_e": -0.06, "bader_charges_e": {"C1": 0.03, "H2": 0.01, "H3": -0.0, "H4": 0.01, "C5": 0.44, "H6": 0.02, "H7": 0.0, "O8": -1.1, "H9": 0.53}, "work_function_eV": {"the_layer_alone": 3.5, "with_it": 3.27}, "wavenumbers_cm-1": "54 64 119 137 166 174 260 448 461 782 846 991 1034 1079 1213 1295 1327 1357 1427 1432 1448 2895 2940 2974 3005 3018 3343", "to_the_nearest_spectators_Å": ["H7–H(l) 2.17", "H6–H(l) 2.20", "H7–H(l) 2.35"], "structure_Å": "C1 0.00 0.00 4.58; H2 -0.83 0.41 5.17; H3 0.91 0.58 4.82; H4 0.16 -1.05 4.88; C5 -0.33 0.09 3.10; H6 -1.23 -0.49 2.84; H7 -0.50 1.13 2.77; O8 0.74 -0.49 2.30; H9 1.50 0.15 2.26; Mo(s) 0.70 -0.67 -0.02; H(l) 1.11 2.57 2.98; H(l) -2.20 -2.40 3.30; H(l) -2.78 1.63 3.05"}, "notes": ["Some of the clean face's values are from a cell of another width."], "run_times": ["a search for a fragment's layers with the learned potential PET-MAD (226 atoms): 4,236 s on 16 vCPUs (AMD EPYC).", "anneals by molecular dynamics, and relaxations with a learned potential, and not DFT (170 atoms): 142 s on one shared H100.", "relaxations with a learned potential, and not DFT, 2 runs (170 to 179 atoms): 2 to 3 s each on one shared H100.", "rev-vdW-DF2 relaxation of a slab in our DFT code, 8 runs (170 to 179 atoms): 277 to 1,166 s each on 16 vCPUs (AMD EPYC, Intel Xeon).", "a run of our DFT code that needed more memory, 2 runs (170 to 179 atoms): 297 to 360 s each on 16 vCPUs (AMD EPYC).", "rev-vdW-DF2 single point on a slab in our DFT code, with a search for lower electronic states, 2 runs (170 to 179 atoms): 303 to 343 s each on 32 vCPUs (AMD EPYC).", "a search for a fragment's poses with the learned potential PET-MAD (109 atoms): 485 s on 16 vCPUs (AMD EPYC).", "a search for a fragment's poses among spectators with the learned potential PET-MAD (179 atoms): 1,283 s on 16 vCPUs (AMD EPYC).", "r²SCAN+rVV10 single point on a slab in our DFT code, with a search for lower electronic states, 2 runs (170 to 179 atoms): 345 to 1,552 s each on 16 vCPUs (AMD EPYC, Intel Xeon).", "optB88-vdW single point on a slab in our DFT code, with a search for lower electronic states, 2 runs (170 to 179 atoms): 108 to 113 s each on 16 vCPUs (AMD EPYC).", "RPBE single point on a slab in our DFT code, with a search for lower electronic states, 2 runs (170 to 179 atoms): 95 to 97 s each on 16 vCPUs (AMD EPYC).", "rev-vdW-DF2 single point on a slab in our DFT code, with a search for lower electronic states (170 atoms): 82 s on 16 vCPUs (AMD EPYC).", "rev-vdW-DF2 force constants of an adsorbate by finite differences in our DFT code, 2 runs (179 atoms): 1,034 to 1,259 s each on 16 vCPUs (AMD EPYC, Intel Xeon)."]}